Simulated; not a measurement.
{"formula": "La3MgPt", "space_group": "C2/m", "property": "relaxed structure and formation energy", "method": {"name": "r²SCAN", "program": "dft", "known_error": "On alloys and other crystals with few anions or none in our tests, it missed measured formation enthalpies by 0.05 eV per atom and volumes by 1.5% on average. Its competing phases and elements may have used any of our builds. Put on one zero, their energies agreed within 0.13 meV per atom in nine of ten, but about one magnetic run in fifty ended in another state."}, "notes": ["A learned potential took the relaxation's first steps, and DFT finished it. No distortion of lower symmetry was looked for, except any that an order of spins or orbitals brings, so the crystal may be unstable against one.", "The values with spin–orbit coupling rest on a further run, with no atom moved. All the others leave it out.", "The hull is built from a list of measured and predicted phases of these elements, in the same method. Most of those were relaxed by a learned potential and then loosely by DFT, which in a few left the potential's cell as it was.", "In our tests the cohesive energies of 22 transition metals missed by 0.4 eV per atom on average, and a compound carries its elements' errors in proportion.", "The states at the Fermi level are averaged over about 0.1 eV.", "A label such as La1 counts that element's sites, in the structure's order.", "The formation energy is relative to double hcp La, hcp Mg and fcc Pt.", "Our list of phases has no other structure of this formula, so none was compared."], "values": {"formation_energy_eV_per_atom": -0.545, "energy_above_hull_meV_per_atom": 70, "cohesive_energy_eV_per_atom": 4.38, "band_gap_eV": 0.0, "states_at_fermi_level_per_eV_per_atom": 0.9, "unenhanced_sommerfeld_coefficient_mJ_per_K2_per_mol_of_atoms": 2.11, "density_g_per_cm3": 6.91, "volume_Å3_per_atom": 30.56, "magnetic_order": "none", "formation_energy_with_spin_orbit_eV_per_atom": -0.537, "band_gap_with_spin_orbit_eV": 0.0, "states_at_fermi_level_with_spin_orbit_per_eV_per_atom": 0.9, "dimensions_of_bonding": 3, "is_polar": false, "nearest_neighbours_Å": {"Mg–Mg": 2.89, "La–Pt": 3.0}, "neighbours": {"La1": "2 Pt at 3.00 Å (86° apart), 5 La at 3.39 to 3.78 Å and 2 Mg at 3.55 Å", "La2": "2 Pt at 3.01 Å (63° apart), 4 Mg (2 at 3.42 and 2 at 3.74 Å) and 5 La at 3.54 to 3.78 Å", "La3": "4 Pt (2 at 3.06 and 2 at 3.42 Å), 6 La at 3.39 to 3.90 Å and 2 Mg at 3.67 Å", "Mg": "1 Mg at 2.89 Å and 8 La at 3.42 to 3.74 Å", "Pt": "8 La at 3.00 to 3.42 Å and 1 Pt at 3.14 Å"}, "lowest_mixture_of_other_formulas": [{"formula": "La23Mg4Pt7", "space_group": "P6_3mc", "share_of_atoms": 0.777, "formation_energy_eV_per_atom": -0.622, "structure_is_from": "the Materials Project"}, {"formula": "LaMgPt", "space_group": "P-62m", "share_of_atoms": 0.12, "formation_energy_eV_per_atom": -0.959, "structure_is_by_analogy": true}, {"formula": "LaMg2", "space_group": "Fd-3m", "share_of_atoms": 0.103, "formation_energy_eV_per_atom": -0.15, "structure_is_from": "the Materials Project"}], "energy_above_that_mixture_meV_per_atom": 70}, "structure": {"cell": {"a": 10.319, "b": 7.244, "c": 9.534, "beta": 120.95}, "sites": [["La", "4i", 0.0827, 0, 0.7625], ["La", "4i", 0.2968, 0, 0.1953], ["La", "4i", 0.2974, 0, 0.5877], ["Mg", "4g", 0, 0.3003, 0], ["Pt", "4h", 0, 0.2831, 0.5]], "relaxed_in": "r²SCAN", "before_relaxation": {"source": "a calculated one from the Alexandria database", "space_group": "C2/m", "cell": {"a": 10.261, "b": 7.216, "c": 9.555, "beta": 120.27}, "sites": [["La", "4i", 0.0772, 0, 0.7625], ["La", "4i", 0.2948, 0, 0.1965], ["La", "4i", 0.2997, 0, 0.5923], ["Mg", "4g", 0, 0.2998, 0], ["Pt", "4h", 0, 0.2814, 0.5]]}}, "notes_on_the_results": {"notes": ["No lower state came from starting with parallel or opposed spins."]}, "run_times": {"relaxation_and_ground_state": ["The learned potential PET-MAD, first guess at the structure, which DFT may not use (10 atoms): 18 s on 4 vCPUs (AMD EPYC).", "r²SCAN single point, 2 runs (10 atoms): 14 s (120 k-points, light settings) and 25 s (45 k-points, spin-polarised) on 4 vCPUs (AMD EPYC).", "r²SCAN single point, 18 runs (10 atoms): from 11 s to 46 s (both of those: 120 k-points, spin-polarised, light settings) on 16 vCPUs, summing to 5.8 min.", "r²SCAN relaxation (10 atoms, 144 k-points, 7 steps): 17 s on 16 vCPUs (AMD EPYC).", "r²SCAN single point with band energies (10 atoms, 189 k-points, bands at 218 k-points): 26 s on 16 vCPUs (AMD EPYC).", "r²SCAN single point with density of states (10 atoms, 63 k-points, 504-point k-mesh for the density of states): 16 s on 16 vCPUs (AMD EPYC).", "r²SCAN+SOC single point with density of states (10 atoms, 63 k-points, 504-point k-mesh for the density of states): 56 s on 16 vCPUs (AMD EPYC).", "Together these used 2.1 vCPU-hours."]}}